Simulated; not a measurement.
{"formula": "Sc2CuAl9", "space_group": "P4/mmm", "property": "electric field gradients and quadrupole couplings", "method": {"name": "r²SCAN", "program": "dft", "known_error": "In our tests on 74 crystals, 83 quadrupole couplings of various elements lay typically 10% from the measured ones, and within 25% four times in five, though small ones can be far off."}, "notes": ["The gradients are for atoms at rest. Vzz is the tensor's principal value of largest size. A coupling is the size of eQVzz/h, for the isotope's tabulated quadrupole moment Q (Stone, IAEA, INDC(NDS)-0833, 2021). A site's number counts its element's sites in the structure's order."], "caution": "Some of these results are doubtful; see the notes after them.", "values": {"sites": {"Sc": {"Vzz_1e21_V_per_m2": 0.07, "asymmetry": 0.0, "isotope": "45Sc", "quadrupole_coupling_size_MHz": 0.382, "highest_NQR_line_MHz": 0.082}, "Cu": {"Vzz_1e21_V_per_m2": 0.98, "asymmetry": 0.0, "Vzz_axis": "along c", "isotope": "63Cu", "quadrupole_coupling_size_MHz": 5.23, "highest_NQR_line_MHz": 2.62}, "Al1": {"Vzz_1e21_V_per_m2": -1.84, "asymmetry": 0.0, "isotope": "27Al", "quadrupole_coupling_size_MHz": 6.52, "highest_NQR_line_MHz": 1.95}, "Al2": {"Vzz_1e21_V_per_m2": 1.65, "asymmetry": 0.24, "isotope": "27Al", "quadrupole_coupling_size_MHz": 5.86, "highest_NQR_line_MHz": 1.74}, "Al3": {"Vzz_1e21_V_per_m2": 2.14, "asymmetry": 0.0, "isotope": "27Al", "quadrupole_coupling_size_MHz": 7.57, "highest_NQR_line_MHz": 2.27}, "Al4": {"Vzz_1e21_V_per_m2": 0.39, "asymmetry": 0.81, "isotope": "27Al", "quadrupole_coupling_size_MHz": 1.39, "highest_NQR_line_MHz": 0.38}}}, "structure": {"cell": {"a": 4.037, "c": 12.016}, "sites": [["Sc", "2g", 0, 0, 0.329], ["Cu", "1a", 0, 0, 0], ["Al", "1c", 0.5, 0.5, 0], ["Al", "2e", 0, 0.5, 0.5], ["Al", "2h", 0.5, 0.5, 0.3293], ["Al", "4i", 0, 0.5, 0.1529]], "relaxed_in": "r²SCAN", "starting_structure": "a calculated one from the Alexandria database"}, "ground_state": {"method": "r²SCAN", "program": "dft", "energy_above_hull_meV_per_atom": 73, "magnetic_order": "none"}, "notes_on_the_results": {"notes": ["At Cu, a coarser mesh of k-points changes the gradient by 17%.", "By Löwdin's projections, Cu's d orbitals hold 9.70 electrons, and dxy + dx²−y² − (dxz + dyz)/2 − dz² is 0.00, with z along the axis of Vzz. These counts move charge from anions to cations, so they compare only between sites with like neighbours, and to about 0.03 electron. A positive imbalance makes Vzz more positive, but uneven p orbitals, which aren't counted, often outweigh it.", "At Sc, Al1, Al2, Al3 and Al4, a coarser mesh of k-points may change the gradient by up to a quarter, or by 0.04 × 10²¹ V/m² where it is small.", "Where the asymmetry is near 1, Vzz's sign and axis say little."]}, "run_times": {"this_property": ["r²SCAN single point with electric field gradients (12 atoms, 968 k-points): 7 s on 16 vCPUs (AMD EPYC).", "r²SCAN single point with electric field gradients (12 atoms, 432 k-points): 13 s on 4 vCPUs (AMD EPYC).", "r²SCAN single point (12 atoms, 432 k-points): 16 s on 4 vCPUs (AMD EPYC).", "Together these used 3.8 vCPU-minutes."]}}